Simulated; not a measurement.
{"formula": "CaLaIn6", "space_group": "P4/mmm", "property": "plasma frequency and Fermi velocity", "method": {"name": "r²SCAN", "program": "The DFT code and BoltzTraP2 26.3.1", "known_error": "In our tests on 28 metals, its plasma frequencies missed the measured ones by 13% in the median and were mostly too high, most of all in the magnets Fe and FeSn, at 1.7 and 2.6 times the measured."}, "notes": ["BoltzTraP2 interpolated the bands from 654 irreducible k-points. The sums over the Fermi surface are at 300 K, without spin–orbit coupling. The plasma frequency is Drude's, unscreened. All electrons are taken to have one mean free path λ, which isn't calculated. Correlations that make electrons heavier are left out."], "structure": {"cell": {"a": 4.735, "c": 9.415}, "sites": [["Ca", "1a", 0, 0, 0], ["La", "1b", 0, 0, 0.5], ["In", "1c", 0.5, 0.5, 0], ["In", "1d", 0.5, 0.5, 0.5], ["In", "4i", 0, 0.5, 0.2436]], "relaxed_in": "r²SCAN", "starting_structure": "a calculated one from the Alexandria database"}, "values": {"plasma_frequency_eV": 5.77, "rms_fermi_velocity_1e5_m_per_s": 8.28, "resistivity_times_mean_free_path_1e-16_ohm_m2": 12.9, "lowest_plasma_frequency_eV": 5.63, "highest_plasma_frequency_eV": 6.06, "resistivity_times_mean_free_path_along_best_axis_1e-16_ohm_m2": 11.8, "resistivity_times_mean_free_path_along_worst_axis_1e-16_ohm_m2": 13.5}, "ground_state": {"method": "r²SCAN", "program": "dft", "energy_above_hull_meV_per_atom": 30, "magnetic_order": "none"}, "notes_on_the_results": {"notes": ["The plasma frequency is 5.63 eV in the ab plane and 6.06 along c, with a root mean square of 5.77. On their own k-mesh, these sums have 0.49 states per eV and atom at the Fermi level.", "The resistivity times λ is 13.5 × 10⁻¹⁶ Ω m² in the ab plane and 11.8 along c, with a harmonic mean of 12.9."]}, "run_times": {"this_property": ["r²SCAN single point with band energies, 2 runs (8 atoms, 216 k-points): 16 s (bands at 50 k-points) and 20 s (bands at 105 k-points) on 4 vCPUs (AMD EPYC).", "r²SCAN single point with band energies, 5 runs (8 atoms, 216 k-points): from 11 s (bands at 320 k-points) to 19 s (bands at 654 k-points) on 16 vCPUs (AMD EPYC), summing to 75 s.", "BoltzTraP2, band interpolation and Boltzmann transport, 4 runs (8 atoms, 6 bands): from 8 s (50 irreducible k-points) to 11 s (654 irreducible k-points) on 4 vCPUs (AMD EPYC), summing to 39 s.", "Together these used 25 vCPU-minutes."]}}